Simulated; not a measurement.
{"series": "Ions by the loss of OMe from M(CF3)(OMe)3, in the gas", "what_changes": "the central atom, M", "about": "These values are gathered from the members' own records, and the series may have further members that aren't given here. A pair of members is compared in the methods that have both. The methods disagree on it if two put it in opposite orders, each by more than any stated margin, and it's otherwise too close to tell if one is within that margin. Signs are counted likewise. A percentage is null where the mean size is within the margin. Agreement between methods doesn't show that they're right.", "quantities": [{"quantity": "the threshold at 0 K of dissociative attachment, with the electron on what is lost, in eV", "methods_and_checks": ["A threshold is the least energy that an electron has to bring for the parts at rest, with no barrier or resonance calculated, and a negative one means that the step gives out energy. Single points in PySCF, in a triple-zeta basis with diffuse functions (quadruple zeta for CCSD(T)), on ωB97X-D3(BJ) structures, with a shared spin–orbit shift and, unless the value is vertical, zero-point energy. A member may never have been made. Each ion has the lowest form that any start reached. Other isomers weren't searched for, and may lie lower. Thresholds of attachment aren't checked against measurements."], "members": [{"member": "e⁻ + Ti(CF3)(OMe)3 → Ti(CF3)(OMe)2 + OCH3⁻", "note": "Ti(CF3)(OMe)2 has 1 further Ti–F contact at a bonding distance (2.12 Å).", "ωB97M-V": 2.49, "PBE0-D3(BJ)": 2.64, "r²SCAN-D4": 2.81, "B2GP-PLYP-D3(BJ)": 2.82}, {"member": "e⁻ + Zr(CF3)(OMe)3 → Zr(CF3)(OMe)2 + OCH3⁻", "note": "Zr(CF3)(OMe)2 has 1 further Zr–F contact at a bonding distance (2.29 Å).", "ωB97M-V": 3.41, "PBE0-D3(BJ)": 3.41, "r²SCAN-D4": 3.3, "B2GP-PLYP-D3(BJ)": 3.55}, {"member": "e⁻ + Hf(CF3)(OMe)3 → Hf(CF3)(OMe)2 + OCH3⁻", "ωB97M-V": 3.98, "PBE0-D3(BJ)": 3.87, "r²SCAN-D4": 3.85, "B2GP-PLYP-D3(BJ)": 4.04}], "agreement": {"margin": 0.05, "all methods": {"on_each_member's_sign": {"agree": 3, "disagree": 0}, "on_each_pair's_order": {"agree": 3, "disagree": 0}}, "PBE0-D3(BJ) against ωB97M-V": {"on_each_member's_sign": {"agree": 3, "disagree": 0}, "on_each_pair's_order": {"agree": 3, "disagree": 0}, "mean_difference": 0.0133, "mean_absolute_difference_as_percent_of_the_mean_size": 2.6, "mean_absolute_difference_in_changes_between_members_as_percent_of_their_mean_size": 17.4}, "r²SCAN-D4 against ωB97M-V": {"on_each_member's_sign": {"agree": 3, "disagree": 0}, "on_each_pair's_order": {"agree": 3, "disagree": 0}, "mean_difference": 0.0267, "mean_absolute_difference_as_percent_of_the_mean_size": 5.7, "mean_absolute_difference_in_changes_between_members_as_percent_of_their_mean_size": 30.2}, "B2GP-PLYP-D3(BJ) against ωB97M-V": {"on_each_member's_sign": {"agree": 3, "disagree": 0}, "on_each_pair's_order": {"agree": 3, "disagree": 0}, "mean_difference": 0.177, "mean_absolute_difference_as_percent_of_the_mean_size": 5.4, "mean_absolute_difference_in_changes_between_members_as_percent_of_their_mean_size": 18.1}}}, {"quantity": "the threshold at 0 K of dissociative ionisation, in eV", "methods_and_checks": ["A threshold is the least energy that an electron has to bring for the parts at rest, with no barrier or resonance calculated, and a negative one means that the step gives out energy. Single points in PySCF, in a triple-zeta basis with diffuse functions (quadruple zeta for CCSD(T)), on ωB97X-D3(BJ) structures, with a shared spin–orbit shift and, unless the value is vertical, zero-point energy. A member may never have been made. Each ion has the lowest form that any start reached. Other isomers weren't searched for, and may lie lower. The check that follows covers only the members that are marked as within it. On 16 measured thresholds of dissociative ionisation (of halomethanes, three hydrides and three carbonyls), ωB97M-V is off by a mean of 0.25 eV (2.1%), which passes the limit of 3% that was set beforehand, as do its trends."], "members": [{"member": "e⁻ + Ti(CF3)(OMe)3 → Ti(CF3)(OMe)2⁺ (rearranged) + OCH3 + 2 e⁻", "note": "Ti(CF3)(OMe)2⁺ has 1 stretched or broken C–F bond (3.15 Å). So this value isn't comparable with an intact ion's.", "ωB97M-V": 10.11, "PBE0-D3(BJ)": 10.11, "r²SCAN-D4": 10.02, "B2GP-PLYP-D3(BJ)": 10.11}, {"member": "e⁻ + Zr(CF3)(OMe)3 → Zr(CF3)(OMe)2⁺ (rearranged) + OCH3 + 2 e⁻", "note": "Zr(CF3)(OMe)2⁺ has 1 stretched or broken C–F bond (3.51 Å). So this value isn't comparable with an intact ion's.", "ωB97M-V": 10.0, "PBE0-D3(BJ)": 10.0, "r²SCAN-D4": 9.91, "B2GP-PLYP-D3(BJ)": 10.05}, {"member": "e⁻ + Hf(CF3)(OMe)3 → Hf(CF3)(OMe)2⁺ (rearranged) + OCH3 + 2 e⁻", "note": "Hf(CF3)(OMe)2⁺ has 1 stretched or broken C–F bond (3.44 Å) and 1 new Hf–F contact at a bonding distance (1.90 Å). So this value isn't comparable with an intact ion's.", "ωB97M-V": 10.19, "PBE0-D3(BJ)": 10.18, "r²SCAN-D4": 10.08, "B2GP-PLYP-D3(BJ)": 10.23}], "agreement": {"margin": 0.05, "all methods": {"on_each_member's_sign": {"agree": 3, "disagree": 0}, "on_each_pair's_order": {"agree": 3, "disagree": 0}}, "PBE0-D3(BJ) against ωB97M-V": {"on_each_member's_sign": {"agree": 3, "disagree": 0}, "on_each_pair's_order": {"agree": 3, "disagree": 0}, "mean_difference": -0.00333, "mean_absolute_difference_as_percent_of_the_mean_size": 0.0, "mean_absolute_difference_in_changes_between_members_as_percent_of_their_mean_size": 5.3}, "r²SCAN-D4 against ωB97M-V": {"on_each_member's_sign": {"agree": 3, "disagree": 0}, "on_each_pair's_order": {"agree": 3, "disagree": 0}, "mean_difference": -0.0967, "mean_absolute_difference_as_percent_of_the_mean_size": 1.0, "mean_absolute_difference_in_changes_between_members_as_percent_of_their_mean_size": 10.5}, "B2GP-PLYP-D3(BJ) against ωB97M-V": {"on_each_member's_sign": {"agree": 3, "disagree": 0}, "on_each_pair's_order": {"agree": 3, "disagree": 0}, "mean_difference": 0.03, "mean_absolute_difference_as_percent_of_the_mean_size": 0.3, "mean_absolute_difference_in_changes_between_members_as_percent_of_their_mean_size": 26.3}}}, {"quantity": "the threshold at 0 K of dissociative attachment, with the electron on what remains, in eV", "methods_and_checks": ["A threshold is the least energy that an electron has to bring for the parts at rest, with no barrier or resonance calculated, and a negative one means that the step gives out energy. Single points in PySCF, in a triple-zeta basis with diffuse functions (quadruple zeta for CCSD(T)), on ωB97X-D3(BJ) structures, with a shared spin–orbit shift and, unless the value is vertical, zero-point energy. A member may never have been made. Each ion has the lowest form that any start reached. Other isomers weren't searched for, and may lie lower. Thresholds of attachment aren't checked against measurements."], "members": [{"member": "e⁻ + Ti(CF3)(OMe)3 → Ti(CF3)(OMe)2⁻ (rearranged) + OCH3", "note": "Ti(CF3)(OMe)2⁻ has 1 stretched or broken C–F bond (3.15 Å). So this value isn't comparable with an intact ion's. In ωB97M-V, Ti(CF3)(OMe)2⁻ is a mixture of spins (⟨S²⟩ is 0.38, against 0.00 for a pure singlet), and no energy is corrected for that.", "ωB97M-V": 1.53, "PBE0-D3(BJ)": 1.52, "r²SCAN-D4": 1.49, "B2GP-PLYP-D3(BJ)": 2.0}, {"member": "e⁻ + Zr(CF3)(OMe)3 → Zr(CF3)(OMe)2⁻ (rearranged) + OCH3", "note": "Zr(CF3)(OMe)2⁻ has 1 stretched or broken C–F bond (3.35 Å). So this value isn't comparable with an intact ion's.", "ωB97M-V": 1.9, "PBE0-D3(BJ)": 1.82, "r²SCAN-D4": 1.71, "B2GP-PLYP-D3(BJ)": 1.95}, {"member": "e⁻ + Hf(CF3)(OMe)3 → Hf(CF3)(OMe)2⁻ + OCH3", "ωB97M-V": 4.64, "PBE0-D3(BJ)": 4.57, "r²SCAN-D4": 4.63, "B2GP-PLYP-D3(BJ)": 4.75}], "agreement": {"margin": 0.05, "all methods": {"on_each_member's_sign": {"agree": 3, "disagree": 0}, "on_each_pair's_order": {"agree": 2, "disagree": 0, "too_close_to_tell": 1}}, "PBE0-D3(BJ) against ωB97M-V": {"on_each_member's_sign": {"agree": 3, "disagree": 0}, "on_each_pair's_order": {"agree": 3, "disagree": 0}, "mean_difference": -0.0533, "mean_absolute_difference_as_percent_of_the_mean_size": 2.0, "mean_absolute_difference_in_changes_between_members_as_percent_of_their_mean_size": 2.3}, "r²SCAN-D4 against ωB97M-V": {"on_each_member's_sign": {"agree": 3, "disagree": 0}, "on_each_pair's_order": {"agree": 3, "disagree": 0}, "mean_difference": -0.08, "mean_absolute_difference_as_percent_of_the_mean_size": 3.0, "mean_absolute_difference_in_changes_between_members_as_percent_of_their_mean_size": 5.8}, "B2GP-PLYP-D3(BJ) against ωB97M-V": {"on_each_member's_sign": {"agree": 3, "disagree": 0}, "on_each_pair's_order": {"agree": 2, "disagree": 0, "too_close_to_tell": 1}, "mean_difference": 0.21, "mean_absolute_difference_as_percent_of_the_mean_size": 7.8, "mean_absolute_difference_in_changes_between_members_as_percent_of_their_mean_size": 13.5}}}]}